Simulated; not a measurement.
{"formula": "Sr4PdIn3", "space_group": "Pmm2", "property": "orbital make-up of the electronic states", "method": {"name": "r²SCAN, with Löwdin's projections of the states", "program": "our DFT code", "known_error": "In our tests on 61 crystals, our DFT code and VASP agreed within 0.05 eV on a centre and 1 point on a share nine times in ten, but another choice of orbitals often changes a share by 10 to 60% of itself, and typically moves a centre by 0.1 eV, or by 0.3 for an early metal's d and 0.7 for a metal's p."}, "notes": ["Our DFT code projects the states on free atoms' orbitals, made orthogonal by Löwdin's method, and our own script averages over energy, so counts and shares are approximate.", "A shell's centre is the mean energy of the middle 80% of its filled states, over all its element's atoms, and its marks are the means around their 10% and 90% points. Its count includes its share of the bonds, so a formally empty shell has one too.", "Energies are from the Fermi level, and states are counted down to −12 eV, or −17 for In 5s and In 5p. A shell may have gaps between its marks, so its centre is a mean and needn't be a level. Weight in a distant band can pull a mark far out, and the centre too.", "Densities of states are of both spins, and are converged to about 5%, except beside narrow peaks and in dips. Those at the Fermi level are averaged over about 0.1 eV, so beside a steep edge they take in its tail.", "The rest of the states lies in shells that aren't named, such as most elements' outer s, or in no orbital, as between the atoms. Most metals' empty p shells aren't projected on, so their neighbours' counts and shares take in part of that weight.", "The empty d shell of Sr is projected on for the shares, and not for the counts.", "The d shell of Sr is wide enough to take in part of the neighbours' states, so its weight at the Fermi level can be too high.", "These states are calculated without spin–orbit coupling, which would split In 5p."], "structure": {"cell": {"a": 4.611, "b": 4.83, "c": 12.228}, "sites": [["Sr", "1a", 0, 0, 0], ["Sr", "1b", 0, 0.5, 0.3012], ["Sr", "1c", 0.5, 0, 0.5234], ["Sr", "1d", 0.5, 0.5, 0.795], ["Pd", "1a", 0, 0, 0.708], ["In", "1b", 0, 0.5, 0.5986], ["In", "1c", 0.5, 0, 0.2262], ["In", "1d", 0.5, 0.5, 0.0793]], "relaxed_in": "r²SCAN", "starting_structure": "a calculated one from the Alexandria database"}, "values": {"filled_shells": {"Pd 4d": {"electrons_per_atom": 9.6, "centre_eV": -2.76, "lower_mark_eV": -3.1, "upper_mark_eV": -2.2}, "In 5s": {"electrons_per_atom": 1.5, "centre_eV": -5.29, "lower_mark_eV": -6.7, "upper_mark_eV": -2.2}, "In 5p": {"electrons_per_atom": 2.8, "centre_eV": -1.38, "lower_mark_eV": -3.9, "upper_mark_eV": -0.3}}, "states_at_the_fermi_level_per_eV_per_atom": 0.54, "mean_states_per_eV_per_atom_in_ranges_from_the_fermi_level": {"−1.5 to 0 eV": 0.62, "−0.3 to 0 eV": 0.59, "0 to 0.3 eV": 0.57, "0 to 1.5 eV": 0.72}, "shares_at_the_fermi_level_percent": {"In 5p": 48, "Sr 4d": 36, "Pd 4d": 4, "In 5s": 2, "the rest": 11}, "states_at_the_fermi_level_per_eV_per_atom_of_its_element": {"Sr 4d": 0.39, "Pd 4d": 0.15, "In 5s": 0.026, "In 5p": 0.69}}, "ground_state": {"method": "r²SCAN", "program": "our DFT code", "energy_above_hull_meV_per_atom": 35, "magnetic_order": "none"}, "notes_on_the_results": {"notes": ["Within 1.5 eV of the Fermi level the density of states, per eV and atom and averaged over about 0.1 eV, is highest (0.89) at +0.40 eV. Within 1.5 eV of the Fermi level it is lowest (0.51) at −1.10 eV."]}, "run_times": {"this_property": ["Our DFT code, r²SCAN single point with density of states, 2 runs (8 atoms, 192 k-points, 1,176-point k-mesh for the density of states): 48 to 54 s each on 16 vCPUs (AMD EPYC).", "Of these, the runs added for the analysis of the shells (methods run: r²SCAN) used 14 vCPU-minutes.", "Of these, the runs added for the analysis of the Fermi level (methods run: r²SCAN) used 13 vCPU-minutes.", "A calculation may also rest on runs that weren't added for it."]}}